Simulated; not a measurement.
{"subject": "Segregation of Ni in place of Al to the Σ3 (112)[1-10] symmetric tilt boundary of NiAl (CsCl type)", "series": ["Guests in place of Al at the Σ3 (112)[1-10] symmetric tilt boundary of NiAl (CsCl type), in which the guest changes", "Ni in place of Al at the grain boundaries of NiAl (CsCl type), in which the boundary changes"], "method": "Plane-wave PAW r²SCAN, at a cutoff of 480 eV, with no spin–orbit coupling, zero-point energy or entropy. The periodic cell has 176 sites and one guest for every 0.80 nm² of the boundary, 9.5 Å from its images. Its size is fixed, and its second boundary, whose atoms are held, is 13.0 Å away. The learned potential PET-MAD proposed forms at the boundary from 33 starts. r²SCAN relaxed 4 of those forms, mostly the likeliest to be lowest. The perfect crystal, in a cell of 128 sites, was searched likewise. A guest beside a vacancy wasn't tried, and a large one may lie lower there. Relaxations ran to 0.015 eV/Å, looser than the program's default, on 5 k-points with a Gaussian smearing of 0.25 eV. Each energy is a single point on 29 k-points, at a smearing of 0.15 eV, with a search for lower electronic states, extrapolated to no smearing. In those the program solves a few k-points and interpolates to the rest, which isn't its default, and the search's trials take a coarser mesh. The other cells' meshes are about as dense. The other methods are such single points on r²SCAN's lowest structures, scaled to their own volume of NiAl: PBEsol (360 eV, lengths × 0.9993) and RPBE (360 eV, lengths × 1.0186). Neighbours are an element's atoms up to 1.25 times as far as its nearest. A segregation energy is a form's energy less that of the guest's lowest form in the perfect crystal, so a negative one means that the boundary binds it. Whether the guest would dissolve or precipitate isn't tested.", "known_errors": "In our tests on 6 cases in conducting compounds, twice the area moved the lowest segregation energy by 0.03 eV on average (3% of the mean size, and at most 0.05 eV), and the change in the work of separation by 0.02 eV on average (2% of the mean size, and at most 0.03 eV). Harder searches on other potentials found a form over 0.05 eV lower, in the bulk or at the boundary, in 1 of 20 random cases, and on the faces in 1 of 20. The wider cells were of NiAl, RuAl and TiN, the searches were in those, ZrN and TaN, and neither had a silicide or an antisite.", "lab_check": "Too few measurements could be compared to pass or fail our segregation energies in conducting compounds. Against the only one, a loosely measured free energy in NiAl, r²SCAN bound the guest too strongly, by 438% of the measured size.", "clean_boundary": {"method": "r²SCAN", "crystal": "CsCl type", "sigma": 3, "disorientation_deg": 60.0, "energy_J_m2": 0.427, "excess_volume_A": 0.12, "work_of_separation_J_m2": 3.9, "roomiest_hole_radius_A": 1.81, "roomiest_hole_radius_in_the_bulk_A": 1.6, "repeat_in_coincidence_cells": 1, "found_by": "A search of 1,011 trials on interatomic potentials, ranked by the learned PET-MAD, varied the grains' slide, the boundary's number of atoms and its repeat, at the crystal's composition. r²SCAN relaxed the lowest candidates, and this is the lowest of those that ended soundly, or the simplest that ties with it."}, "in_the_perfect_crystal": [{"form": "in place of Al", "r²SCAN": {"site_without_the_guest": {"neighbours": "8 Ni at a mean 2.48 Å and 6 Al at a mean 2.86 Å", "Voronoi_volume_A3": 11.7}, "guest_to_neighbours_A": {"Ni": [2.49, 2.49, 2.49, 2.49, 2.49, 2.49, 2.5, 2.5], "Al": [2.8, 2.8, 2.8, 2.8, 2.81, 2.81]}, "guest_Voronoi_volume_A3": 11.7, "largest_move_of_the_host_A": 0.06, "guest_Bader_charge_e": -0.22}}], "at_the_boundary": [{"form": "in place of Al, 1.3 Å from the plane", "such_places_per_nm2": 9.96, "r²SCAN": {"site_without_the_guest": {"neighbours": "7 Ni at a mean 2.48 Å and 6 Al at a mean 2.82 Å", "Voronoi_volume_A3": 12.1}, "guest_to_neighbours_A": {"Al": [2.37, 2.75, 2.75, 2.75, 2.84, 2.84], "Ni": [2.47, 2.47, 2.47, 2.53, 2.54, 2.61, 2.61]}, "guest_Voronoi_volume_A3": 11.9, "largest_move_of_the_host_A": 0.17, "guest_Bader_charge_e": -0.54, "segregation_energy_eV": -0.44}}, {"form": "in place of Al, 3.6 Å from the plane", "such_places_per_nm2": 9.96, "r²SCAN": {"site_without_the_guest": {"neighbours": "8 Ni at a mean 2.48 Å and 6 Al at a mean 2.86 Å", "Voronoi_volume_A3": 11.7}, "guest_to_neighbours_A": {"Ni": [2.48, 2.49, 2.49, 2.49, 2.5, 2.51, 2.51, 2.52], "Al": [2.66, 2.8, 2.81, 2.81, 2.82, 2.83]}, "guest_Voronoi_volume_A3": 11.7, "largest_move_of_the_host_A": 0.12, "guest_Bader_charge_e": -0.23, "segregation_energy_eV": -0.05}}, {"form": "in place of Al, 2.4 Å from the plane (the tightest site)", "such_places_per_nm2": 9.96, "r²SCAN": {"site_without_the_guest": {"neighbours": "8 Ni at a mean 2.48 Å and 6 Al at a mean 2.86 Å", "Voronoi_volume_A3": 11.7}, "guest_to_neighbours_A": {"Ni": [2.46, 2.46, 2.51, 2.51, 2.51, 2.52, 2.53, 2.53], "Al": [2.7, 2.7, 2.79, 2.83, 2.86, 2.86]}, "guest_Voronoi_volume_A3": 11.7, "largest_move_of_the_host_A": 0.11, "guest_Bader_charge_e": -0.24, "segregation_energy_eV": 0.01}}, {"form": "in place of Al, on the plane (the roomiest site)", "such_places_per_nm2": 4.98, "r²SCAN": {"site_without_the_guest": {"neighbours": "8 Ni at a mean 2.51 Å and 6 Al at a mean 2.91 Å", "Voronoi_volume_A3": 12.3}, "guest_to_neighbours_A": {"Ni": [2.46, 2.54, 2.54, 2.57, 2.58, 2.58, 2.58, 2.59], "Al": [2.77, 2.77, 2.77, 2.77, 2.91, 2.92]}, "guest_Voronoi_volume_A3": 12.4, "largest_move_of_the_host_A": 0.1, "guest_Bader_charge_e": -0.24, "segregation_energy_eV": 0.14}}], "lowest_form": {"segregation_energy_eV": {"r²SCAN": -0.44, "PBEsol": -0.43, "RPBE": -0.4}, "agreement": "The methods agree on the sign. In r²SCAN, PBEsol and RPBE the boundary binds the guest. They span 0.04 eV, or 9% of the largest."}, "cohesion": {"method": "The cell is parted at a weak cut, though not the weakest, by 13 Å of vacuum, with a dipole correction, and relaxed. The change in the work of separation is the guest's energy on the faces less that in its lowest form at the boundary (Rice and Wang's measure), so a positive one strengthens it and a negative one embrittles it. This is ideal brittle parting, with no plasticity, and it matters only as far as the guest gathers there. r²SCAN relaxed 3 of the potential's forms on the faces.", "lab_check": "Too few measurements could be compared to pass or fail our changes to cohesion in conducting compounds. r²SCAN had the right sign for 0 of 2 guests that mechanical tests find to strengthen NiAl's boundaries, or for 2 of 2 with the guest left where the cut finds it. No other compound was checked.", "with_the_guest_in_its_lowest_form_on_or_just_under_either_face": {"form": "in place of Al, 1.0 Å beneath the outermost plane of a face that ends in Al and Ni", "r²SCAN": {"site_without_the_guest": {"neighbours": "7 Ni at a mean 2.48 Å and 5 Al at a mean 2.88 Å"}, "guest_to_neighbours_A": {"Ni": [2.38, 2.38, 2.5, 2.51, 2.54, 2.54, 2.55], "Al": [2.55, 2.55, 2.81, 2.99, 2.99]}, "guest_Voronoi_volume_A3": 13.7, "largest_move_of_the_host_A": 0.19, "guest_Bader_charge_e": -0.39, "change_in_work_function_eV": 0.0, "segregation_energy_eV": -0.06}, "change_in_work_of_separation_eV_per_guest": {"r²SCAN": 0.38, "PBEsol": 0.38, "RPBE": 0.34}, "at_this_coverage": {"r²SCAN": {"J_m2": 0.08, "percent_of_the_clean_work": 1.9}}, "agreement": "The methods agree on the sign. In r²SCAN, PBEsol and RPBE it raises the work of this parting, which may not be the easiest. They span 0.04 eV, or 11% of the largest."}, "with_the_guest_left_where_that_cut_finds_it": "the same form"}, "structure": {"about": "The lowest form at the boundary, relaxed in r²SCAN, in Å, from the guest outwards. The boundary is normal to z.", "cell": [[8.1, 4.96, 0.0], [-8.1, 4.96, 0.0], [0.0, 0.0, 25.951]], "atoms": "Ni 0.00 0.00 0.00; Al 0.00 -0.17 2.36; Ni 0.00 -2.47 -0.02; Ni -2.04 0.77 -1.17; Ni 2.04 0.77 -1.17; Ni 0.00 -0.91 -2.36; Ni 0.00 2.54 -0.02; Ni 2.09 -0.97 1.23; Ni -2.09 -0.97 1.23; Al 0.00 1.55 -2.27; Al -1.98 1.51 1.17; Al 1.98 1.51 1.17; Al -1.99 -1.68 -1.14; Al 1.99 -1.68 -1.14; Ni 0.00 2.36 2.46; Ni 0.00 -2.62 2.48; Al 2.03 3.25 -1.17; Al -2.03 3.25 -1.17; Al -2.02 -0.08 -3.51; Al 2.03 -0.08 -3.51; Al -4.06 -0.06 -0.09; Al 4.06 -0.06 -0.09; Al 0.00 -3.37 -2.33; Ni -2.01 0.70 3.54; Ni 2.01 0.70 3.54; Al -2.02 -3.42 1.21; Al 2.03 -3.42 1.21; Al 2.03 -1.79 3.59; Al -2.03 -1.79 3.59; Ni 0.00 4.04 -2.36; Ni -2.01 2.39 -3.51; Ni 2.01 2.39 -3.51; Ni 0.00 0.74 -4.64; Ni -4.05 2.45 -0.05; Ni 4.05 2.45 -0.05; Ni -4.04 -0.92 -2.37; Al 4.05 -0.13 2.52; Ni 4.04 -0.92 -2.37; Al -4.06 -0.13 2.52; Ni -2.03 -2.56 -3.50; Ni 2.03 -2.56 -3.50; Ni 0.00 -0.96 4.74; Al -4.04 1.58 -2.34; Al 4.05 1.58 -2.34; Al 0.00 4.94 -0.09; Al 0.00 1.51 4.75; Al 0.00 -1.73 -4.68; Al -2.02 3.17 3.58; Al 2.02 3.17 3.59; Ni 4.04 2.38 2.45; Ni -4.04 2.38 2.45; Al 0.00 4.80 2.51; Al 0.00 3.22 -4.68; Al 0.00 -3.44 4.77; Ni -4.05 0.73 -4.67; Ni 4.05 0.73 -4.67; Ni -6.07 0.79 -1.15; Ni 6.07 0.79 -1.15; Ni 0.00 3.98 4.80; Al -2.02 -0.14 5.92; Al 2.02 -0.14 5.92; Ni 6.07 -0.94 1.21; Ni -6.08 -0.95 1.21; Ni -2.02 -0.90 -5.87; Ni 2.03 -0.90 -5.87; Ni 0.00 -4.23 -4.65; Ni 4.06 -0.97 4.79; Ni -4.06 -0.97 4.79; Al -2.02 1.58 -5.84; Al 2.02 1.58 -5.84; Al -4.04 1.52 4.76; Al 4.04 1.52 4.76; Al -4.05 -1.74 -4.69; Al 4.05 -1.74 -4.69; Ni -2.02 2.34 5.94; Ni 2.02 2.34 5.94; Ni 2.03 -2.62 5.93; Ni -2.03 -2.62 5.93; Al -6.07 -0.08 -3.51; Al 6.07 -0.08 -3.51; Al 0.00 -0.08 -7.02; Al -2.02 -3.38 -5.84; Al 2.02 -3.38 -5.84; Ni 6.08 0.70 3.56; Ni -6.08 0.70 3.56; Ni 0.00 0.69 7.08; Al 0.00 -1.78 7.10; Ni 0.00 2.40 -7.02; Ni 0.00 -2.55 -7.01; Al 0.00 3.18 7.12; Al -4.05 -0.08 -7.03; Al 4.05 -0.08 -7.03; Ni -4.04 0.68 7.09; Ni 4.05 0.69 7.09; Ni 0.00 -4.27 7.09; Al -4.05 -1.79 7.12; Al 4.05 -1.79 7.12; Ni -4.05 2.40 -7.02; Ni -2.02 0.75 -8.17; Ni 4.05 2.40 -7.02; Ni 2.02 0.75 -8.17; Al -6.08 -0.13 5.94; Al 6.08 -0.13 5.94; Ni -6.08 -0.90 -5.87; Ni 6.08 -0.90 -5.87; Al 0.00 4.88 -7.03; Ni -2.02 -0.93 8.29; Ni 2.02 -0.93 8.29; Al -2.02 -1.74 -8.19; Al 2.02 -1.74 -8.19; Al -2.02 1.54 8.27; Al 2.02 1.54 8.27; Al -2.02 3.22 -8.19; Al 2.02 3.22 -8.19; Al 2.03 -3.42 8.27; Al -2.03 -3.42 8.27; Ni 0.00 -0.92 -9.40; Al 0.00 -0.11 9.46; Al 0.00 1.57 -9.37; Ni 0.00 2.38 9.45; Ni 0.00 -2.58 9.44; Al 0.00 -3.40 -9.37; Ni -6.07 0.76 -8.18; Ni 6.08 0.76 -8.17; Ni 0.00 4.04 -9.40; Ni -4.05 -0.93 -9.40; Ni 4.05 -0.93 -9.40; Al -4.05 -0.11 9.46; Al 4.05 -0.11 9.46; Al -4.05 1.56 -9.37; Al 4.05 1.56 -9.37; Ni -6.07 -0.93 8.30; Ni 6.07 -0.93 8.30; Ni -4.05 2.38 9.45; Ni 4.05 2.38 9.45; Al 0.00 4.85 9.46; Al -2.02 -0.10 -10.45; Al 2.03 -0.10 -10.45; Ni -2.02 0.74 10.61; Ni 2.02 0.74 10.61; Ni -2.02 2.35 -10.50; Ni 2.03 2.35 -10.50; Al -2.02 -1.76 10.62; Al 2.02 -1.76 10.62; Ni -2.02 -2.61 -10.50; Ni 2.03 -2.61 -10.50; Al -2.03 3.20 10.63; Al 2.03 3.20 10.63; Ni 0.00 0.74 -11.76; Ni 0.00 -0.94 11.83; Al 0.00 -1.74 -11.76; Al 0.00 1.55 11.81; Al -6.07 -0.10 -10.45; Al 6.08 -0.10 -10.45; Al 0.00 3.22 -11.76; Ni -6.07 0.74 10.61; Ni 6.07 0.74 10.61; Al 0.00 -3.40 11.80; Ni -4.05 0.74 -11.76; Ni 4.05 0.74 -11.76; Ni 0.00 -4.22 -11.76; Ni 0.00 4.03 11.84; Ni -4.05 -0.94 11.84; Ni 4.05 -0.94 11.84; Al -4.05 -1.74 -11.76; Al 4.05 -1.74 -11.76; Al -4.05 1.55 11.81; Al 4.05 1.55 11.80; Al -2.02 -0.10 12.89; Al 2.03 -0.10 12.89; Ni -2.02 2.35 12.93; Ni 2.03 2.35 12.93; Ni -2.02 -2.61 12.93; Ni 2.03 -2.61 12.93; Al -6.07 -0.10 12.89; Al 6.08 -0.10 12.89"}, "run_times": ["relaxations with the learned potential PET-MAD, which propose the guest's sites, 3 runs (128 to 176 atoms): 34 to 160 s each on 16 vCPUs (AMD EPYC).", "r²SCAN relaxation, 5 runs (128 to 176 atoms): 86 to 403 s each on 8 vCPUs (AMD EPYC).", "r²SCAN single point, with a search for lower electronic states, in the DFT code, 7 runs (128 to 176 atoms): 30 to 79 s each on one H200.", "r²SCAN single point, with a search for lower electronic states, in the DFT code (128 atoms): 240 s on 16 vCPUs (AMD EPYC).", "PBEsol stresses of the perfect crystal, for its lattice, in the DFT code (2 atoms): 5 s on 16 vCPUs (AMD EPYC).", "PBEsol single point, with a search for lower electronic states, in the DFT code, 3 runs (128 to 176 atoms): 21 to 28 s each on one H200.", "PBEsol single point, with a search for lower electronic states, in the DFT code, 3 runs (128 to 176 atoms): 56 to 456 s each on 16 vCPUs (AMD EPYC).", "RPBE stresses of the perfect crystal, for its lattice, in the DFT code (2 atoms): 7 s on 16 vCPUs (AMD EPYC).", "RPBE single point, with a search for lower electronic states, in the DFT code, 3 runs (128 to 176 atoms): 21 to 25 s each on one H200.", "RPBE single point, with a search for lower electronic states, in the DFT code, 3 runs (128 to 176 atoms): 88 to 394 s each on 16 vCPUs (AMD EPYC).", "r²SCAN relaxation, 6 runs (176 atoms): 12 to 22 s each on one H200.", "r²SCAN relaxation, 2 runs (176 atoms): 17 s each on one H100.", "r²SCAN single point, with a search for lower electronic states, in the DFT code, 2 runs (176 atoms): 37 to 44 s each on one H100."]}